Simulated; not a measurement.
{"formula": "RbNa2TlI4", "space_group": "P2/m", "property": "Bader charges", "method": {"name": "r²SCAN+rVV10, with Bader's analysis of the density", "program": "our DFT code", "known_error": "In our tests on over 100 crystals, our DFT code's and VASP's mean charges of an element differed by 0.01 e in the median, and by about 0.3 e at most, in perchlorates, where our DFT code's match a calculation with all the electrons."}, "notes": ["A Bader charge is not an oxidation state: in a salt it's usually smaller, and in an alloy it also counts how the atoms share the space.", "Our own script averages the atoms' charges, and gives any maximum of the density on a bond between two like atoms of a non-metal or metalloid to those atoms.", "The values leave out spin–orbit coupling.", "The remaining notes are on the crystal's structure and ground state.", "Without spin–orbit coupling, the gap in r²SCAN+rVV10 of a halide of Tl or Pb is typically about 10% too narrow.", "With spin–orbit coupling a gap in r²SCAN+rVV10 is usually too narrow, so it needn't be nearer the real one than the gap without."], "values": {"mean_charges_e": {"Rb": 0.81, "Na": 0.87, "Tl": 0.59, "I": -0.79}, "mean_basin_volumes_Å3": {"Rb": 29.0, "Na": 10.5, "Tl": 34.6, "I": 56.1}}, "structure": {"cell": {"a": 8.163, "b": 4.718, "c": 8.474, "beta": 108.74}, "sites": [["Rb", "1a", 0, 0, 0], ["Na", "1f", 0, 0.5, 0.5], ["Na", "1g", 0.5, 0, 0.5], ["Tl", "1e", 0.5, 0.5, 0], ["I", "2m", 0.2454, 0, 0.7207], ["I", "2n", 0.266, 0.5, 0.2829]], "relaxed_in": "r²SCAN+rVV10", "starting_structure": "a calculated one from the Alexandria database"}, "ground_state": {"method": "r²SCAN+rVV10", "program": "our DFT code", "energy_above_hull_meV_per_atom": 19, "magnetic_order": "none"}, "run_times": {"this_property": ["Our DFT code, r²SCAN+rVV10 single point with Bader charges (8 atoms, 120 k-points): 47 s on 4 vCPUs (Intel Xeon)."]}}